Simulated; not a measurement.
{"formula": "Cr5MnSi2", "space_group": "P-4m2", "property": "electric field gradients and quadrupole couplings", "method": {"name": "r²SCAN", "program": "dft", "known_error": "In our tests on 74 crystals, none a known magnet or with a U, 83 quadrupole couplings lay typically 10% from the measured ones, but small ones can be far off, and in four salts with nearly degenerate d orbitals Fe's Mössbauer splittings were mostly 1.6 to 3 times too large."}, "notes": ["The gradients are for atoms at rest. Vzz is the tensor's principal value of largest size. A coupling is the size of eQVzz/h, for the isotope's tabulated quadrupole moment Q (Stone, IAEA, INDC(NDS)-0833, 2021). A site's number counts its element's sites in the structure's order.", "The remaining notes are on the crystal's structure and ground state.", "r²SCAN puts the magnetic metals Cr, Fe and Co too low in energy beside many of their compounds, so one that has been made can seem unstable, most of all where that element is among its competing phases.", "r²SCAN can give a metal moments that are too large, or that the real one lacks, and can choose the wrong order."], "caution": "Some of these results are doubtful; see the notes after them.", "structure": {"cell": {"a": 4.516, "c": 4.537}, "sites": [["Cr", "1a", 0, 0, 0], ["Cr", "4k", 0.2489, 0.5, 0.2476], ["Mn", "1d", 0, 0, 0.5], ["Si", "2g", 0, 0.5, 0.7473]], "relaxed_in": "r²SCAN", "starting_structure": "a guess, made by putting other elements into another crystal's structure, and relaxing or resizing it with learned potentials"}, "values": {"sites": {"Cr1": {"Vzz_1e21_V_per_m2": 1.16, "asymmetry": 0.28, "isotope": "53Cr", "quadrupole_coupling_size_MHz": 4.21, "highest_NQR_line_MHz": 2.13}, "Cr2": {"Vzz_1e21_V_per_m2": 1.45, "asymmetry": 0.27, "isotope": "53Cr", "quadrupole_coupling_size_MHz": 5.25, "highest_NQR_line_MHz": 2.66}, "Mn": {"Vzz_1e21_V_per_m2": 0.68, "asymmetry": 0.25, "Vzz_axis": "at 41° to its shortest bond (to Cr)", "isotope": "55Mn", "quadrupole_coupling_size_MHz": 5.45, "highest_NQR_line_MHz": 1.62}, "Si": {"Vzz_1e21_V_per_m2": 0.53, "asymmetry": 0.84}}}, "ground_state": {"method": "r²SCAN", "program": "dft", "energy_above_hull_meV_per_atom": 41, "magnetic_order": "ferrimagnetic"}, "notes_on_the_results": {"notes": ["By Löwdin's projections, Mn's d orbitals hold 5.89 electrons, and dxy + dx²−y² − (dxz + dyz)/2 − dz² is +0.03, with z along the axis of Vzz. These counts move charge from anions to cations, so they compare only between sites with like neighbours, and to about 0.03 electron. A positive imbalance makes Vzz more positive, but uneven p orbitals, which aren't counted, often outweigh it.", "At Cr1, Cr2 and Si, a coarser mesh of k-points may change the gradient by up to a quarter, or by 0.04 × 10²¹ V/m² where it is small.", "The gradients are those of the magnetic state, whose order, uneven filling of the orbitals or slight distortion can give a site a gradient or an asymmetry that the structure's symmetry forbids. Where it makes a site's atoms differ, the largest is given. Vzz runs from +1.28 to +1.45 at Cr2. An NQR line leaves out the hyperfine field of that order, which would split it.", "Where the asymmetry is near 1, Vzz's sign and axis say little.", "The remaining notes are on the crystal's structure and ground state.", "In its magnetic order, a distortion strains the crystal by up to 0.2% and shifts atoms by up to 0.02 Å, which is averaged out in the structure that is given."]}, "run_times": {"this_property": ["r²SCAN single point with electric field gradients, 2 runs (8 atoms, spin-polarised): 3.4 min (1,960 k-points) and 6.4 min (4,212 k-points) on 16 vCPUs (AMD EPYC).", "r²SCAN single point (8 atoms, 1,008 k-points, spin-polarised): 2.3 min on 16 vCPUs (AMD EPYC).", "Together these used 3.2 vCPU-hours."]}}